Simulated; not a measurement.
{"material": "amorphous SiO₂/largely crystalline HfO₂ with an oxide layer of 75% Li and 25% Mo", "family": "dipole layers between amorphous silica and largely crystalline hafnia", "design": {"dopant": "Mo", "codopant": "Li", "share": 75}, "added_cations_1e14_per_cm2": {"Li": 5.44, "Mo": 1.81}, "method": "Learned potentials made this structure. NEP89 quenched the two films, and PET-MAD relaxed them, and then, with every mass set to 25 u, melted the middle of the stack at 5000 K, held it at 3200 K for 4.5 ps, cooled it to 1400 K in 9 ps and then to 100 K, and relaxed it. r²SCAN at 500 eV (PAW, Γ point, dipole correction) then relaxed it for up to 12 steps, towards 0.12 eV/Å. Atoms tagged 0 stayed where the potentials put them, and those tagged 2 moved as one body. The undoped stacks' and crystalline oxides' values were calculated beforehand in the DFT code, with the same PAW files. A threshold shift is the vacuum step of a blank, which is the same stack with a layer of HfO₂, less this stack's.", "check_against_measurements": "This method missed its check: for six elements, differences between mean shifts were 0.32 V off, where 0.25 was allowed and predicting no change gives 0.44. That supports a large change's direction, and not its size. The other quantities are unchecked. No measured shift was compared for Li. No measured shift was compared for Mo.", "limits": "There is no silicon channel, gate metal or fixed charge, and the layer was put at the interface by hand. The potentials have no explicit long-range electrostatics. PET-MAD's energies favour large dipoles more than r²SCAN's do, so it probably exaggerates differences between layers. The slab's free faces can set its gap. The melt's height is fixed by an assumed volume for each oxide, which the added thickness mostly repeats.", "note": "This is one small glass. Its step scatters from glass to glass by 0.6 to 1.2 V, depending on the layer, so only the mean of many is a prediction. A state's shares are as the DFT code divides it among the atoms, and another division would give other shares.", "zero_of_the_shifts": "The blank only adds HfO₂ to HfO₂, which should shift nothing, yet its vacuum step lies 0.26 ± 0.05 V from that of the stack with no layer, for an unknown cause. So the zero of these shifts is unsure by about that much, and those from the blank were mostly more negative than the measured ones.", "threshold_shift_of_all_cells_V": {"mean": -0.818, "standard_error": 0.082, "cells": 128, "mean_from_the_stack_with_no_layer": -0.553}, "r2SCAN": {"vacuum_step_hafnia_less_silica_eV": -1.624, "slab_gap_eV": 2.555, "highest_filled_state_shares": {"O": 0.94, "Si": 0.03, "Hf": 0.0, "Mo": 0.0, "Li": 0.03}, "lowest_empty_state_shares": {"O": 0.38, "Si": 0.01, "Hf": 0.04, "Mo": 0.57, "Li": 0.0}, "threshold_shift_V": -0.271, "largest_force_left_eV_per_angstrom": 0.076, "dopants": {"Li": {"effective_coordination_number": 3.5, "oxygen_bond_angstrom": 1.999, "share_of_its_oxygens_on_Si": 0.41, "share_of_its_oxygens_on_Hf": 0.68}, "Mo": {"effective_coordination_number": 4.19, "oxygen_bond_angstrom": 1.807, "share_of_its_oxygens_on_Si": 0.2, "share_of_its_oxygens_on_Hf": 0.7}}, "Si_O_Si_bridges": 42, "oxygens_on_one_Si": 12, "O_O_bonds": 0}, "structure_from_the_learned_potentials": {"cell_angstrom": [10.5, 10.5, 28.0], "elements": "O O O O Si Si O Si Si Si Si O O Si O O O O Si O O O Si O O O Si Si O Si Si Si Si O O O O Si O O O Si O Si O O O O Si O O O O O O Si Si O Si O O O O O Si O O O O Si O O Hf O O O O O O O O O O O O O O Hf O Hf O Hf O O Hf O O O O O Hf Hf O Hf O O O O O Hf O Hf Hf Hf O Hf O Hf O Hf O O O O O O Hf Hf Hf O Hf O O O Hf Hf Hf O O O O Hf Hf O Mo O Li O O O Li O Li Li Li O O O O Mo Li", "tags": "11100110101111110100100100100100010101110111101110000011010011101010010111211112112221122211221212112121222222211222121212121112221211212112111211111111111111111", "positions_angstrom": [[1.448, 2.712, 9.641], [2.397, 4.579, 13.664], [3.665, 2.066, 14.682], [1.158, 9.436, 7.19], [10.282, 9.322, 7.996], [7.23, 3.904, 13.921], [4.385, 0.458, 12.706], [3.871, 9.848, 6.504], [1.63, 1.637, 10.827], [7.702, 5.45, 6.455], [3.919, 0.188, 9.373], [3.8, 6.907, 10.592], [1.465, 4.814, 11.221], [1.76, 8.902, 13.345], [5.729, 7.402, 13.597], [10.443, 3.915, 13.368], [6.388, 6.367, 6.256], [0.345, 0.752, 11.147], [8.786, 3.986, 8.848], [4.925, 8.612, 6.334], [10.208, 4.604, 9.258], [4.45, 1.598, 8.825], [5.206, 7.167, 7.017], [9.233, 9.323, 11.799], [5.641, 7.363, 8.582], [8.546, 9.056, 5.416], [6.07, 6.088, 12.719], [4.771, 2.083, 7.312], [7.656, 3.997, 5.721], [1.242, 4.327, 9.665], [1.164, 9.407, 5.578], [3.706, 4.853, 7.912], [9.131, 0.048, 5.819], [4.828, 4.96, 9.106], [3.899, 6.18, 6.976], [7.925, 3.477, 10.128], [9.299, 10.493, 7.448], [7.381, 2.414, 11.206], [6.83, 10.11, 12.473], [7.417, 5.428, 13.427], [9.624, 7.906, 7.535], [0.103, 9.663, 11.057], [4.486, 9.943, 15.121], [8.426, 0.05, 12.536], [4.904, 9.868, 10.416], [0.422, 7.996, 5.17], [2.702, 0.541, 10.36], [6.251, 6.255, 11.096], [5.126, 6.418, 9.873], [3.931, 3.467, 7.08], [6.352, 2.299, 7.18], [4.395, 0.877, 6.269], [0.125, 0.099, 5.112], [2.744, 9.601, 5.319], [8.766, 4.223, 17.058], [3.676, 0.564, 14.158], [9.46, 7.758, 5.9], [1.4, 8.969, 11.75], [7.792, 2.586, 6.526], [8.871, 6.288, 5.679], [6.947, 3.051, 12.617], [8.494, 1.309, 11.481], [0.354, 6.04, 15.573], [8.246, 1.367, 5.537], [5.59, 0.241, 11.652], [8.867, 2.793, 7.737], [2.149, 10.405, 13.957], [2.251, 5.004, 8.611], [7.91, 5.144, 8.061], [1.36, 3.943, 12.631], [3.472, 9.816, 8.092], [0.077, 9.217, 9.538], [10.213, 4.081, 15.402], [8.365, 9.492, 19.233], [1.539, 9.512, 22.885], [8.536, 7.848, 14.458], [0.402, 2.24, 18.672], [8.854, 5.97, 19.264], [5.803, 6.096, 18.798], [6.781, 6.014, 22.888], [3.146, 9.155, 19.104], [0.846, 2.542, 15.718], [1.853, 7.762, 21.068], [9.596, 9.517, 22.835], [9.593, 6.021, 22.842], [10.341, 9.297, 16.307], [7.347, 9.543, 16.165], [5.634, 0.764, 22.456], [4.384, 4.272, 20.875], [8.226, 6.018, 21.366], [0.923, 7.327, 18.099], [4.756, 7.749, 18.782], [4.383, 0.764, 20.87], [7.109, 4.266, 21.072], [4.281, 7.747, 14.898], [7.108, 0.766, 21.072], [3.399, 3.999, 16.896], [4.339, 6.024, 22.833], [2.524, 8.009, 16.239], [3.272, 6.143, 18.76], [5.638, 4.266, 22.46], [7.322, 2.757, 16.685], [7.108, 7.766, 21.074], [4.542, 4.348, 18.702], [1.857, 0.764, 21.068], [9.636, 0.766, 20.882], [9.595, 2.516, 22.837], [6.782, 9.516, 22.888], [1.854, 4.268, 21.062], [2.971, 9.514, 21.352], [4.34, 9.517, 22.825], [1.996, 2.509, 17.456], [4.039, 4.085, 14.715], [0.391, 0.764, 22.463], [9.635, 4.268, 20.883], [5.633, 7.765, 22.46], [1.898, 2.442, 12.212], [0.392, 4.265, 22.464], [3.101, 8.02, 13.282], [0.389, 7.763, 22.466], [5.671, 9.755, 18.487], [1.538, 6.011, 22.886], [8.802, 7.247, 17.015], [1.538, 2.518, 22.879], [4.856, 5.03, 13.053], [3.274, 2.703, 19.166], [9.774, 4.091, 18.811], [2.974, 6.016, 21.355], [8.224, 9.516, 21.364], [4.341, 2.517, 22.824], [2.116, 6.08, 16.979], [6.782, 2.516, 22.884], [0.576, 8.199, 14.088], [2.586, 0.631, 17.241], [8.226, 2.516, 21.362], [9.621, 7.896, 18.769], [2.973, 2.517, 21.35], [6.135, 3.525, 18.026], [8.443, 2.574, 19.279], [9.636, 7.763, 20.882], [0.889, 4.505, 17.592], [1.801, 9.338, 17.599], [9.412, 0.758, 18.769], [4.383, 7.764, 20.872], [9.834, 7.729, 15.499], [5.797, 1.255, 16.568], [7.502, 5.876, 17.874], [9.122, 0.44, 13.897], [8.582, 1.244, 17.012], [3.75, 5.948, 15.547], [3.206, 5.949, 12.107], [6.027, 1.588, 10.859], [4.053, 0.67, 18.989], [3.394, 8.5, 11.248], [0.369, 1.258, 14.132], [8.416, 3.257, 14.824], [5.121, 8.084, 16.763], [6.08, 3.708, 15.096], [0.313, 9.759, 18.845], [5.814, 9.98, 16.701], [8.939, 0.03, 15.628]]}, "structure_after_r2SCAN": {"cell_angstrom": [10.5, 10.5, 28.0], "elements": "O O O O Si Si O Si Si Si Si O O Si O O O O Si O O O Si O O O Si Si O Si Si Si Si O O O O Si O O O Si O Si O O O O Si O O O O O O Si Si O Si O O O O O Si O O O O Si O O Hf O O O O O O O O O O O O O O Hf O Hf O Hf O O Hf O O O O O Hf Hf O Hf O O O O O Hf O Hf Hf Hf O Hf O Hf O Hf O O O O O O Hf Hf Hf O Hf O O O Hf Hf Hf O O O O Hf Hf O Mo O Li O O O Li O Li Li Li O O O O Mo Li", "tags": "11100110101111110100100100100100010101110111101110000011010011101010010111211112112221122211221212112121222222211222121212121112221211212112111211111111111111111", "positions_angstrom": [[1.477, 2.725, 9.614], [2.445, 4.614, 13.601], [3.698, 2.19, 14.669], [1.158, 9.436, 7.19], [10.282, 9.322, 7.996], [7.273, 3.989, 13.884], [4.411, 0.593, 12.684], [3.871, 9.848, 6.504], [1.622, 1.65, 10.8], [7.702, 5.45, 6.455], [3.919, 0.193, 9.372], [3.832, 6.918, 10.605], [1.49, 4.837, 11.186], [1.823, 9.039, 13.32], [5.799, 7.485, 13.539], [10.455, 4.047, 13.325], [6.388, 6.367, 6.256], [0.312, 0.783, 11.035], [8.786, 3.986, 8.848], [4.925, 8.612, 6.334], [10.209, 4.595, 9.252], [4.45, 1.598, 8.825], [5.206, 7.167, 7.017], [9.229, 9.37, 11.788], [5.641, 7.363, 8.582], [8.546, 9.056, 5.416], [6.125, 6.163, 12.668], [4.771, 2.083, 7.312], [7.656, 3.997, 5.721], [1.242, 4.329, 9.646], [1.164, 9.407, 5.578], [3.706, 4.853, 7.912], [9.131, 0.048, 5.819], [4.826, 4.965, 9.108], [3.899, 6.18, 6.976], [7.926, 3.525, 10.135], [9.299, 10.493, 7.448], [7.385, 2.462, 11.206], [6.842, 10.187, 12.478], [7.476, 5.497, 13.361], [9.624, 7.906, 7.535], [0.098, 9.688, 11.034], [4.531, 10.086, 15.093], [8.446, 0.11, 12.528], [4.916, 9.9, 10.428], [0.422, 7.996, 5.17], [2.711, 0.557, 10.367], [6.299, 6.29, 11.048], [5.143, 6.424, 9.862], [3.931, 3.467, 7.08], [6.352, 2.299, 7.18], [4.395, 0.877, 6.269], [0.125, 0.099, 5.112], [2.744, 9.601, 5.319], [8.831, 4.391, 16.994], [3.709, 0.691, 14.135], [9.46, 7.758, 5.9], [1.417, 9.057, 11.74], [7.792, 2.586, 6.526], [8.871, 6.288, 5.679], [6.944, 3.094, 12.62], [8.503, 1.369, 11.481], [0.411, 6.174, 15.516], [8.246, 1.367, 5.537], [5.607, 0.306, 11.641], [8.867, 2.793, 7.737], [2.177, 10.547, 13.935], [2.251, 5.004, 8.611], [7.91, 5.144, 8.061], [1.373, 3.987, 12.596], [3.472, 9.816, 8.092], [0.073, 9.179, 9.536], [10.262, 4.216, 15.347], [8.432, 9.665, 19.154], [1.616, 9.685, 22.809], [8.611, 7.934, 14.384], [0.473, 2.406, 18.605], [8.915, 6.138, 19.197], [5.867, 6.258, 18.747], [6.858, 6.187, 22.812], [3.204, 9.312, 19.034], [0.895, 2.688, 15.666], [1.93, 7.935, 20.992], [9.674, 9.69, 22.759], [9.67, 6.194, 22.766], [10.386, 9.443, 16.267], [7.408, 9.695, 16.121], [5.711, 0.938, 22.38], [4.461, 4.445, 20.799], [8.303, 6.191, 21.29], [0.972, 7.487, 18.024], [4.822, 7.91, 18.702], [4.46, 0.938, 20.794], [7.186, 4.44, 20.996], [4.37, 7.876, 14.845], [7.185, 0.939, 20.996], [3.477, 4.155, 16.83], [4.416, 6.197, 22.757], [2.607, 8.17, 16.192], [3.338, 6.307, 18.679], [5.715, 4.439, 22.384], [7.389, 2.902, 16.652], [7.185, 7.939, 20.998], [4.608, 4.518, 18.638], [1.934, 0.938, 20.992], [9.713, 0.939, 20.806], [9.672, 2.689, 22.761], [6.859, 9.689, 22.812], [1.931, 4.441, 20.986], [3.048, 9.687, 21.276], [4.418, 9.69, 22.749], [2.07, 2.671, 17.399], [4.09, 4.199, 14.685], [0.468, 0.937, 22.387], [9.712, 4.441, 20.807], [5.71, 7.938, 22.384], [1.835, 2.454, 12.202], [0.469, 4.438, 22.388], [3.192, 8.206, 13.247], [0.466, 7.936, 22.39], [5.707, 9.905, 18.433], [1.615, 6.184, 22.81], [8.849, 7.392, 16.956], [1.615, 2.691, 22.803], [4.907, 5.116, 13.014], [3.339, 2.865, 19.099], [9.841, 4.26, 18.738], [3.051, 6.189, 21.279], [8.301, 9.689, 21.288], [4.418, 2.69, 22.748], [2.173, 6.246, 16.912], [6.859, 2.689, 22.808], [0.659, 8.322, 14.082], [2.646, 0.793, 17.178], [8.303, 2.689, 21.286], [9.676, 8.07, 18.696], [3.05, 2.69, 21.274], [6.192, 3.684, 17.978], [8.512, 2.746, 19.197], [9.713, 7.936, 20.806], [0.963, 4.662, 17.529], [1.866, 9.498, 17.537], [9.497, 0.925, 18.699], [4.46, 7.937, 20.796], [9.894, 7.86, 15.45], [5.871, 1.412, 16.508], [7.57, 6.04, 17.793], [9.174, 0.512, 13.868], [8.668, 1.402, 16.945], [3.76, 6.093, 15.443], [3.249, 5.918, 12.061], [6.044, 1.638, 10.829], [4.113, 0.835, 18.91], [3.439, 8.521, 11.237], [0.407, 1.356, 14.126], [8.465, 3.361, 14.79], [5.226, 8.202, 16.694], [6.131, 3.844, 15.072], [0.386, 9.925, 18.782], [5.872, 10.14, 16.648], [8.989, 0.151, 15.606]]}, "run_times": ["melt and quench of 2 cells with the learned potential PET-MAD, 64 runs (161 atoms): 2,026 to 5,312 s each on 4 vCPUs (AMD EPYC, Intel Xeon).", "r²SCAN relaxation, 128 runs (161 atoms): 101 to 1,311 s each on 16 vCPUs (AMD EPYC, Intel Xeon).", "HSE06 single point, 4 runs (161 atoms): 416 to 1,036 s each on 16 vCPUs (AMD EPYC, Intel Xeon)."]}